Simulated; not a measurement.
{"formula": "RhPTe", "space_group": "Pbca", "property": "orbital make-up of the electronic states", "method": {"name": "r²SCAN, with Löwdin's projections of the states", "program": "our DFT code", "known_error": "In our tests on 61 crystals, our DFT code and VASP agreed within 0.05 eV on a centre and 1 point on a share nine times in ten, but another choice of orbitals often changes a share by 10 to 60% of itself, and typically moves a centre by 0.1 eV, or by 0.3 for an early metal's d and 0.7 for a metal's p."}, "notes": ["Our DFT code projects the states on free atoms' orbitals, made orthogonal by Löwdin's method, and our own script averages over energy, so counts and shares are approximate.", "A shell's centre is the mean energy of the middle 80% of its filled states, over all its element's atoms, and its marks are the means around their 10% and 90% points. Its count includes its share of the bonds, so a formally empty shell has one too.", "Energies are from the valence-band top, and states are counted down to −12 eV, or −17 for P 3p, Te 5s and Te 5p. A shell may have gaps between its marks, so its centre is a mean and needn't be a level. Weight in a distant band can pull a mark far out, and the centre too.", "The shares of the highest filled and the lowest empty state are means over any states that are degenerate with them. Those within 0.3 eV can differ, since a flatter band nearby can outweigh that state.", "The rest of the states lies in shells that aren't named, such as most elements' outer s, or in no orbital, as between the atoms. Most metals' empty p shells aren't projected on, so their neighbours' counts and shares take in part of that weight.", "These states are calculated without spin–orbit coupling, which would split Te 5p."], "caution": "The crystal's structure or ground state is in some doubt; see the notes after the results.", "structure": {"cell": {"a": 6.067, "b": 6.173, "c": 12.196}, "sites": [["Rh", "8c", 0.0211, 0.1771, 0.1145], ["P", "8c", 0.1272, 0.6769, 0.5632], ["Te", "8c", 0.1165, 0.0725, 0.3258]], "relaxed_in": "r²SCAN", "starting_structure": "a calculated one from the Alexandria database"}, "values": {"filled_shells": {"Rh 4d": {"electrons_per_atom": 8.2, "centre_eV": -3.06, "lower_mark_eV": -5.4, "upper_mark_eV": -1.4}, "P 3p": {"electrons_per_atom": 3.4, "centre_eV": -3.81, "lower_mark_eV": -7.0, "upper_mark_eV": -1.0}, "Te 5s": {"electrons_per_atom": 1.8, "centre_eV": -11.88, "lower_mark_eV": -13.5, "upper_mark_eV": -6.8}, "Te 5p": {"electrons_per_atom": 4.0, "centre_eV": -3.76, "lower_mark_eV": -7.1, "upper_mark_eV": -0.9}}, "shares_within_0.3_eV_of_the_valence_band_top_percent": {"Te 5p": 40, "P 3p": 32, "Rh 4d": 20, "Te 5s": 1, "the rest": 7}, "shares_within_0.3_eV_of_the_conduction_band_bottom_percent": {"Rh 4d": 44, "Te 5p": 22, "P 3p": 14, "Te 5s": 4, "the rest": 16}, "shares_of_the_highest_filled_state_percent": {"Te 5p": 43, "P 3p": 36, "Rh 4d": 13, "Te 5s": 1, "the rest": 6}, "shares_of_the_lowest_empty_state_percent": {"Rh 4d": 51, "Te 5p": 26, "Te 5s": 3, "P 3p": 3, "the rest": 17}}, "ground_state": {"method": "r²SCAN", "program": "our DFT code", "energy_above_hull_meV_per_atom": 0, "magnetic_order": "none"}, "notes_on_the_results": {"notes": ["The remaining notes are on the crystal's structure and ground state.", "Learned potentials relaxed some other structures of this formula and put them higher, and DFT didn't calculate them, so one may still be lower.", "Without spin–orbit coupling, a narrow gap in r²SCAN of a compound of Sb, Te, Hg or Tl can be too wide as well as too narrow."]}, "run_times": {"this_property": ["Our DFT code, r²SCAN single point with density of states (24 atoms, 75 k-points, 405-point k-mesh for the density of states): 53 s on 16 vCPUs (AMD EPYC)."]}}